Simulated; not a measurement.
{"formula": "NaIn2CrCl6", "space_group": "P2_1/c", "property": "band gap", "method": {"name": "HSE06, without phonons or spin–orbit coupling", "program": "dft", "known_error": "In our tests on 44 magnetic insulators of 3d metals, HSE06 missed the measured gap, mostly an edge of absorption, by 0.7 eV on average, and was usually too wide."}, "notes": ["Excitations within a partly filled d shell can absorb light far below this gap.", "HSE06 with spin–orbit coupling isn't set up here for magnets.", "Spin–orbit coupling, which is left out, may change this gap.", "Coordinates of k are in the reciprocal axes of the conventional cell.", "The remaining notes are on the crystal's structure and ground state.", "r²SCAN+U+rVV10 can choose the wrong magnetic order, or give one to a crystal that really has none."], "structure": {"cell": {"a": 7.025, "b": 7.006, "c": 12.184, "beta": 124.39}, "sites": [["Na", "2a", 0, 0, 0], ["In", "4e", 0.2498, 0.0398, 0.7517], ["Cr", "2d", 0.5, 0, 0.5], ["Cl", "4e", 0.2031, 0.1923, 0.4746], ["Cl", "4e", 0.2926, 0.7244, 0.4818], ["Cl", "4e", 0.3173, -0.0016, 0.2676]], "relaxed_in": "r²SCAN+U+rVV10 (U = 1 eV on Cr)", "starting_structure": "a calculated one from the Alexandria database"}, "values": {"band_gap_eV": 2.54, "gap_type": "indirect", "valence_top_at": "Γ", "conduction_bottom_at": "zone-boundary point k = (0.5, 0.5, −0.5)", "least_direct_gap_eV": 2.59, "least_direct_gap_at": "zone-boundary point k = (0.5, 0.5, −0.5)", "band_gap_with_spin_orbit_eV": null, "sizes_of_the_largest_moments_within_atomic_spheres_μB": {"Cr": 2.74}}, "ground_state": {"method": "r²SCAN+U+rVV10", "program": "dft", "energy_above_hull_meV_per_atom": 28, "band_gap_eV": 1.71, "magnetic_order": "antiferromagnetic"}, "notes_on_the_results": {"notes": ["The remaining notes are on the crystal's structure and ground state.", "The spins lie 7.0 Å or more apart and hardly couple, so they would be paramagnetic at all but the lowest temperatures."]}, "run_times": {"this_property": ["HSE06 single point with band energies (20 atoms, 18 k-points, bands at 7 k-points, spin-polarised): 84 s on 16 vCPUs (Intel Xeon)."]}}